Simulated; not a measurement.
{"formula": "La2Mg4NiRu", "space_group": "Amm2", "property": "optical response and colour of a metal", "method": {"name": "r²SCAN", "program": "dft", "known_error": "In our tests on 21 metals, its reflectance near 633 nm missed the measured one by 4 percentage points in the median, but by 19 to 28 in copper, TiN and AuAl₂, and in an earlier test by 38 in VN."}, "notes": ["The spectrum is that of independent particles, without local fields or spin–orbit coupling. The free electrons' damping isn't calculated, but taken as 0.1 eV. The transitions between bands are smeared by 0.1 eV, and their lifetimes, which would smooth peaks and dips, are left out.", "A reflectance is a flat surface's at normal incidence, and the colour is that of its mirror reflection in daylight. They and ε are means over polarisations. The film is free-standing and has that mean ε, and the sunlight is AM1.5G. The sphere is far smaller than the wavelength, and a value for a range is a mean over photon energy.", "r²SCAN misplaces the f levels of La, so the transitions from or to them are unreliable.", "The lowest plasmon is taken as the first energy at which ε₁ rises through zero with an ε₂ under 2, or under 5 if that zero is sharp. The strongest peak of energy loss can lie far higher. Over 8 eV ε₁ often grazes zero, so the plasmon can be many eV wide, and another zero could have counted. Its energy hasn't been tested against measurement."], "structure": {"cell": {"a": 8.758, "b": 3.983, "c": 10.411}, "sites": [["La", "2a", 0, 0, 0], ["La", "2b", 0.5, 0, 0.1404], ["Mg", "4c", 0.1917, 0, 0.7223], ["Mg", "4c", 0.3064, 0, 0.4146], ["Ni", "2a", 0, 0, 0.3013], ["Ru", "2b", 0.5, 0, 0.8221]], "relaxed_in": "r²SCAN", "starting_structure": "a calculated one from the Open Quantum Materials Database"}, "values": {"unscreened_plasma_energy_of_free_electrons_eV": 2.68, "least_unscreened_plasma_energy_over_polarisations_eV": 2.39, "polarisation_of_plasmon_and_onset": "along b", "lowest_plasmon_eV": 11.9, "interband_onset_eV": null, "reflectance_percent": {"450 nm": 57, "550 nm": 56, "633 nm": 57, "650 nm": 57}, "permittivity_at_633_nm": {"ε1": -2.8, "ε2": 21}, "interband_ε2": {"0.5 eV": 66, "0.75 eV": 47, "1 eV": 34, "1.25 eV": 34, "1.5 eV": 27, "2 eV": 20, "3 eV": 12, "5 eV": 4.3}, "plasmonic_quality_−ε1/ε2_at_633_nm": 0.14, "colour_CIELAB": {"L*": 80, "a*": 0, "b*": -1, "C*": 1}, "sunlight_absorbed_by_an_opaque_piece_percent": 40, "daylight_through_a_10_nm_film_percent": 22, "width_of_hyperbolic_range_eV": 0.0, "absorption_of_a_small_sphere_in_water_um2_per_um3": {"400 to 700 nm": 16, "700 to 1350 nm": 5.0}, "mean_interband_ε2_from_800_to_2500_nm": 39}, "ground_state": {"method": "r²SCAN", "program": "dft", "energy_above_hull_meV_per_atom": 28, "magnetic_order": "none"}, "notes_on_the_results": {"notes": ["The free electrons' plasma energy is 2.68 eV (2.4 along a, 3.1 along b and 2.5 along c). The plasmon is given for light polarised along b, where the crystal conducts best. That polarisation's ε₁ first rises through zero at 1.05 eV, but with an ε₂ of 36 that is too damped to count as a plasmon. The lowest zero that is sharp, or has little loss, is the plasmon at 11.90 eV.", "For light polarised along b, the ε₂ of the transitions between bands is already over 1 at 0.3 eV, the lowest energy that is looked at, so no onset is given. A clear window, in which it stays under 1 just above the plasmon, is looked for only where the plasmon lies under 5 eV.", "At 633 nm, by axis, ε is −1.9 + 16i along a, −8.0 + 20i along b and 1.5 + 26i along c. Depending on the polarisation, it reflects 53% along a, 62% along b and 57% along c, a contrast of 10 points by the unrounded values.", "The absorption of a small sphere of it in water has no strong, clear peak between 0.5 and 5 eV, but rises to 123 μm² per μm³ by 5 eV. The sphere's plasmon needs ε₁ near −3.5 and a small ε₂.", "From 0.90 eV to 2.12 eV, ε₁ is negative for one polarisation and positive for another, and that is the widest of several such stretches. But to count as hyperbolic it has to be larger in size than ε₂ in both, and no such range is 0.05 eV wide. Within that stretch it comes nearest at 1.22 eV, where ε is −7.3 + 33i along a, 0.46 + 39i along b and 7.1 + 33i along c."]}, "run_times": {"this_property": ["r²SCAN single point with independent-particle optics (8 atoms, 384 k-points, 192-point k-mesh for the optics, 135 bands, k·p interpolation between the k-points): 2.2 min on 4 vCPUs (AMD EPYC)."]}}